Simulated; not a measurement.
{"material": "amorphous Ge₃₀Te₄₃Se₂₇", "nominal_atomic_percent": {"Ge": 30.0, "Se": 27.0, "Te": 43.0}, "how_its_cells_were_made": "A learned potential (a NEP) cooled 6 melts of about 100 atoms (starting temperature 1200 K) at 0.7 K/ps, under 0.3 GPa, and another, PET-MAD, annealed them. VASP, in r²SCAN+rVV10 without spin, then relaxed each glass's atoms and volume at 0 K. The melts were cooled under a load, which was chosen to bring six trial glasses near their measured densities. So fast a quench leaves more disorder than a real glass has, and the composition may really crystallise or unmix.", "cell": "Number 3 of 6. One cell's values scatter about the glass's.", "atoms_in_the_cell": {"Ge": 30, "Se": 27, "Te": 43}, "structure": {"method": "A learned potential's quench, last relaxed in r²SCAN+rVV10 by our DFT code.", "cubic_cell_side_angstrom": 14.823, "positions_angstrom": {"Ge": [[3.75, 7.26, 1.8], [9.78, 8.48, 6.82], [6.51, 9.21, 14.61], [1.13, 14.37, 12.63], [5.47, 3.41, 9.66], [14.46, 1.91, 0.23], [12.86, 6.7, 5.56], [14.41, 11.44, 14.05], [7.84, 12.31, 12.99], [0.63, 0.93, 8.92], [2.76, 14.8, 14.43], [7.81, 9.94, 3.79], [9.1, 5.14, 8.47], [4.51, 3.52, 13.89], [10.33, 4.1, 5.21], [12.84, 1.28, 2.04], [11.05, 10.42, 12.87], [8.66, 2.02, 2.8], [6.85, 13.47, 4.01], [3.16, 4.63, 3.54], [13.21, 4.13, 12.21], [5.59, 13.44, 10.02], [0.94, 8.24, 4.25], [2.56, 4.04, 7.24], [13.51, 9.95, 6.99], [2.79, 7.64, 5.82], [13.79, 0.15, 5.56], [3.64, 10.23, 8.73], [13.18, 7.62, 12.54], [7.22, 14.07, 7.01]], "Se": [[9.21, 11.12, 11.46], [12.23, 12.35, 13.64], [1.88, 1.69, 1.0], [13.75, 2.04, 4.06], [8.75, 13.16, 5.42], [8.36, 4.98, 6.23], [13.72, 4.09, 14.73], [1.99, 5.41, 1.68], [10.83, 7.67, 4.77], [12.36, 9.4, 11.17], [13.87, 7.64, 7.48], [13.86, 0.55, 13.19], [5.94, 11.4, 3.38], [12.33, 4.5, 6.43], [12.44, 13.24, 4.6], [7.27, 11.43, 0.26], [7.16, 12.35, 8.62], [5.35, 14.47, 5.57], [5.63, 12.43, 12.14], [2.27, 9.12, 2.49], [1.58, 3.85, 5.11], [14.24, 6.49, 3.64], [1.03, 12.03, 12.22], [4.46, 6.49, 4.4], [7.16, 5.14, 9.88], [2.15, 0.77, 10.8], [10.02, 7.32, 8.87]], "Te": [[12.06, 9.81, 1.92], [11.02, 10.71, 7.29], [13.19, 0.13, 9.88], [7.32, 9.01, 6.21], [4.3, 7.58, 11.66], [9.9, 1.53, 5.06], [11.96, 14.68, 7.43], [4.77, 2.71, 7.25], [0.44, 3.48, 8.64], [14.51, 10.48, 4.64], [8.17, 1.41, 8.07], [11.14, 3.61, 9.25], [10.59, 5.23, 2.83], [14.7, 11.29, 8.88], [4.81, 2.72, 2.82], [6.91, 8.08, 2.19], [2.89, 6.45, 8.12], [7.95, 7.88, 12.84], [11.33, 5.91, 13.06], [0.47, 12.67, 1.4], [1.32, 14.59, 6.63], [6.7, 1.11, 10.5], [12.15, 13.59, 2.05], [3.96, 9.2, 13.89], [3.64, 4.19, 11.25], [9.17, 14.44, 13.72], [9.95, 2.56, 11.5], [10.01, 14.6, 11.08], [9.98, 11.26, 3.15], [7.16, 3.46, 13.55], [10.28, 8.88, 14.82], [1.46, 9.28, 9.87], [0.07, 6.17, 11.34], [7.15, 4.2, 2.97], [14.43, 8.86, 14.6], [5.71, 9.12, 9.85], [3.22, 12.81, 9.18], [7.27, 0.03, 1.82], [4.96, 0.89, 13.46], [3.72, 10.05, 6.12], [10.67, 2.87, 1.22], [3.2, 12.6, 0.9], [7.66, 5.82, 14.8]]}}, "density": {"method": "The volume that VASP's r²SCAN+rVV10 gave after the learned potential's quench.", "known_error": "It was about 4% under the measured density in 32 chalcogenide glasses and films.", "g_per_cm3": 5.0}, "thermal_conductivity": {"method": "Calculated by the harmonic theory of Allen and Feldman, in r²SCAN+rVV10 without spin, by our plane-wave PAW DFT code. That relaxed the cell's atoms again at its volume, to 0.003 eV/Å, and found its force constants by perturbation theory, at 300 eV and Γ. They were interpolated to 4×4×4 wavevectors, with the long-ranged forces of the Born charges. A mode's diffusivity sums its couplings to the others by the heat flux, and we gave that sum's delta function a Gaussian's standard deviation of 0.32 meV, which is four spacings of the lower half of the modes. The modes have Bose–Einstein statistics, and the structure is frozen at every temperature. Anharmonicity, the long free paths of sound waves, any electrons' heat and a film's interfaces are left out.", "known_error": "It usually reads low, and it failed its check on changes. For about 35 chalcogenide glasses and films at room temperature, it gave a median of about 0.75 of the measured value, and 0.6 to 1.15 for eight in ten. Most bulk selenides read about 0.7, as did Ge₂Sb₂Te₅, the best-measured film, while one laboratory's films and two Te-rich glasses mostly read high. It followed the changes among bulk Ge–Ga–Se glasses, but among like tellurides it did worse than assuming none. Other temperatures are unchecked, and many such glasses soften or crystallise below 600 K.", "at_300_k_w_per_m_k": 0.132, "along_x_y_and_z_at_300_k_w_per_m_k": [0.125, 0.143, 0.129], "by_temperature_w_per_m_k": {"100 K": 0.124, "150 K": 0.129, "200 K": 0.131, "250 K": 0.132, "300 K": 0.132, "400 K": 0.133, "500 K": 0.133, "600 K": 0.133}}, "dielectric_response": {"method": "Perturbation theory in r²SCAN+rVV10 by our DFT code, on one shifted k-point, with the ions' part from the harmonic modes at Γ. One soft mode can dominate that part in a cell.", "known_error": "These weren't checked against measurements, and defect levels in a quenched cell's gap can inflate them. In 99 chalcogenide cells the electronic constant was a median 6% above that of a method in VASP, and the static one 9%. In this cell, the program warned that the k-points may be too few for this response.", "electronic_dielectric_constant": 11.2, "static_dielectric_constant": 16.2, "mean_born_charges_e": {"Ge": 2.25, "Se": -1.51, "Te": -0.62}}, "run_times": ["r²SCAN+rVV10 relaxation, perturbation theory with a field and Allen–Feldman sums in our DFT code (100 atoms): 2,836 s on 16 vCPUs (AMD EPYC)."]}